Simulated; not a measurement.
{"formula": "CaVSi4O10", "space_group": "P4/ncc", "property": "relaxed structure and formation energy", "method": {"name": "r²SCAN+U (U = 1 eV on V)", "program": "dft", "known_error": "On oxides and halides with a U in our tests, it missed measured formation enthalpies by 0.03 eV per atom and volumes by 1% on average. Its competing phases and elements may have used any of our builds. Put on one zero, their energies agreed within 0.13 meV per atom in nine of ten, but about one magnetic run in fifty ended in another state."}, "notes": ["A learned potential took the relaxation's first steps, and DFT finished it. No distortion of lower symmetry was looked for, except any that an order of spins or orbitals brings, so the crystal may be unstable against one.", "The hull is built from a list of measured and predicted phases of these elements, in the same method. Most of those were relaxed by a learned potential and then loosely by DFT, which in a few left the potential's cell as it was.", "The energies of the metals with a U, and of O₂, F₂ and Cl₂, each have a shift that is fitted to measured formation enthalpies.", "A label such as O1 counts that element's sites, in the structure's order.", "The formation energy is relative to fcc Ca, V's fitted energy, diamond Si and O₂'s fitted energy.", "In our tests on oxides, the gap in r²SCAN with a U missed measured ones by 0.5 eV on average, and was about as often too wide as too narrow.", "r²SCAN+U can choose the wrong magnetic order, or give one to a crystal that really has none."], "structure": {"origin_choice": 2, "cell": {"a": 7.425, "c": 15.172}, "sites": [["Ca", "4b", 0.75, 0.25, 0], ["V", "4c", 0.25, 0.25, 0.0744], ["Si", "16g", 0.0019, 0.0804, 0.3522], ["O", "8f", 0.5448, 0.4552, 0.25], ["O", "16g", 0.0021, 0.2029, 0.8721], ["O", "16g", 0.0029, 0.645, 0.4182]], "relaxed_in": "r²SCAN+U (U = 1 eV on V)", "before_relaxation": {"source": "a calculated one from the Materials Project", "space_group": "P4/ncc", "origin_choice": 2, "cell": {"a": 7.483, "c": 15.436}, "sites": [["Ca", "4b", 0.75, 0.25, 0], ["V", "4c", 0.25, 0.25, 0.0813], ["Si", "16g", 0.0021, 0.0806, 0.3512], ["O", "8f", 0.545, 0.455, 0.25], ["O", "16g", 0.0011, 0.2027, 0.8709], ["O", "16g", 0.002, 0.6428, 0.4181]]}}, "values": {"formation_energy_eV_per_atom": -3.025, "energy_above_hull_meV_per_atom": 66, "band_gap_eV": 2.06, "gap_is_direct": false, "least_direct_gap_eV": 2.08, "density_g_per_cm3": 2.89, "volume_Å3_per_atom": 13.07, "magnetic_order": "antiferromagnetic", "kind_of_order_is_decided_in_this_method": true, "net_moment_μB_per_formula_unit": 0.0, "dimensions_of_bonding": 3, "is_polar": false, "nearest_neighbours_Å": {"Si–O": 1.59, "V–O": 2.04, "Ca–O": 2.35}, "neighbours": {"Ca": "8 O (4 at 2.35 and 4 at 2.72 Å)", "V": "4 O at 2.04 Å [VO₄ square]", "Si": "4 O at 1.59 to 1.64 Å [SiO₄ tetrahedron, angles 104 to 114°]", "O1": "2 Si at 1.61 Å (176° apart)", "O2": "2 Si at 1.63 and 1.64 Å (150° apart) and 1 Ca at 2.72 Å", "O3": "1 Si at 1.59 Å, 1 V at 2.04 Å (Si–O–V 129°) and 1 Ca at 2.35 Å"}, "shortest_distances_of_other_pairs_Å": {"Si–Si": 3.16, "Ca–Si": 3.18, "V–Si": 3.28, "Ca–V": 3.88}, "lowest_mixture_of_other_formulas": [{"formula": "CaVSi2O6", "space_group": "C2/c", "share_of_atoms": 0.625, "formation_energy_eV_per_atom": -3.074, "structure_is_from": "the Materials Project"}, {"formula": "SiO2", "space_group": "P3_221", "share_of_atoms": 0.375, "formation_energy_eV_per_atom": -3.12, "structure_is_from": "the Materials Project"}], "energy_above_that_mixture_meV_per_atom": 66}, "notes_on_the_results": {"notes": ["Through its 8 O, Ca shares edges with 4 Si, and corners with 4 V and 4 Si. Through its 4 O, V shares corners with 4 Ca and 4 Si. Through its 4 O, Si shares an edge with 1 Ca, and corners with 1 Ca, 1 V and 3 Si (Si–O–Si 150 to 176°).", "No other structure of this formula was found to lie lower.", "A distortion to a lower symmetry strains the crystal by up to 0.2% and shifts atoms by up to 0.07 Å, which is averaged out in the structure that is given. Before that averaging, V has 4 O (2 at 2.01 and 2 at 2.07 Å).", "Occupations of the d shells' natural orbitals, out of 1 for each spin, with U = 1 eV on V: V, majority 0.99 × 2, 0.88, 0.18, 0.06 and minority 0.16, 0.05 × 2, 0.04, 0.03.", "The band gap is indirect, from Γ to M. The least direct gap lies at M."]}, "run_times": {"relaxation_and_ground_state": ["The learned potential PET-OMat, first guess at the structure, which DFT may not use (64 atoms): 14 s on 4 vCPUs (AMD EPYC).", "r²SCAN+U single point, 19 runs (spin-polarised): from 14 s (64 atoms, 18 k-points, light settings) to 90 s (128 atoms, 24 k-points) on 16 vCPUs, summing to 14 min.", "r²SCAN+U single point (64 atoms, 18 k-points, light settings): 32 s on 4 vCPUs (Intel Xeon).", "r²SCAN+U relaxation (64 atoms, 18 k-points, spin-polarised, 8 steps): 2.9 min on 16 vCPUs (AMD EPYC).", "r²SCAN+U relaxation (128 atoms, 12 k-points, spin-polarised, 7 steps): 3.1 min on 16 vCPUs (AMD EPYC).", "r²SCAN+U single point with band energies, 2 runs (64 atoms, 48 k-points, spin-polarised): 58 s (bands at 8 k-points) and 2.6 min (bands at 23 k-points) on 16 vCPUs.", "Together these used 6.4 vCPU-hours."]}}